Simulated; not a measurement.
{"formula": "Rb2KTl3F6", "space_group": "C2/m", "property": "band gap", "method": {"name": "HSE06, without phonons or spin–orbit coupling, but for the values that name the coupling", "program": "dft", "known_error": "In our tests on ten halides of Tl or Pb, HSE06 without spin–orbit coupling missed the measured gap by 0.3 eV on average, either way."}, "notes": ["HSE06's band edges were sought on its k-mesh, at points where the ground state's bands lie at or near their edges, and where its own levels pointed to a narrower gap. So a place that symmetry doesn't fix is usually taken from those bands, and is only rough.", "The change that spin–orbit coupling makes to the gap is from HSE06 made self-consistent with it.", "In our tests on five halides of Tl or Pb, HSE06's gap with the coupling was 0.4 to 1.0 eV narrower than the measured one.", "Coordinates of k are in the reciprocal axes of the conventional cell."], "values": {"band_gap_eV": 4.64, "gap_type": "indirect", "valence_top_at": "near k = (0, 0.4, 0.5)", "conduction_bottom_at": "zone-boundary point k = (0.5, 0.5, −0.5)", "least_direct_gap_eV": 4.71, "least_direct_gap_at": "zone-boundary point k = (0.5, 0.5, −0.5)", "band_gap_with_spin_orbit_eV": 4.45, "least_direct_gap_with_spin_orbit_eV": 4.52}, "structure": {"cell": {"a": 17.201, "b": 3.9, "c": 7.888, "beta": 103.61}, "sites": [["Rb", "4i", 0.333, 0, 0.6738], ["K", "2a", 0, 0, 0], ["Tl", "2c", 0, 0, 0.5], ["Tl", "4i", 0.3372, 0, 0.1651], ["F", "4i", 0.1548, 0, 0.0693], ["F", "4i", 0.1638, 0, 0.575], ["F", "4i", 0.496, 0, 0.2361]], "relaxed_in": "r²SCAN", "starting_structure": "a calculated one from the Alexandria database"}, "ground_state": {"method": "r²SCAN", "program": "dft", "energy_above_hull_meV_per_atom": 29, "band_gap_eV": 3.92, "band_gap_with_spin_orbit_eV": 3.75, "magnetic_order": "none"}, "notes_on_the_results": {"notes": ["At their nearest, the two edges' k-points lie 0.25 Å⁻¹ apart."]}, "run_times": {"this_property": ["HSE06 single point with band energies, 2 runs (12 atoms): 12 s (15 k-points, bands at 2 k-points) and 18 s (30 k-points, bands at 8 k-points) on 16 vCPUs (Intel Xeon).", "HSE06+SOC single point with band energies (12 atoms, 15 k-points, bands at 2 k-points): 70 s on 16 vCPUs (Intel Xeon).", "Together these used 27 vCPU-minutes."]}}